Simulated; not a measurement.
{"formula": "Mo10Si5P", "space_group": "I422", "property": "orbital make-up of the electronic states", "method": {"name": "r²SCAN, with Löwdin's projections of the states", "program": "our DFT code", "known_error": "In our tests on 61 crystals, our DFT code and VASP agreed within 0.05 eV on a centre and 1 point on a share nine times in ten, but another choice of orbitals often changes a share by 10 to 60% of itself, and typically moves a centre by 0.1 eV, or by 0.3 for an early metal's d and 0.7 for a metal's p."}, "notes": ["Our DFT code projects the states on free atoms' orbitals, made orthogonal by Löwdin's method, and our own script averages over energy, so counts and shares are approximate.", "A shell's centre is the mean energy of the middle 80% of its filled states, over all its element's atoms, and its marks are the means around their 10% and 90% points. Its count includes its share of the bonds, so a formally empty shell has one too.", "Energies are from the Fermi level, and states are counted down to −17 eV. A shell may have gaps between its marks, so its centre is a mean and needn't be a level. Weight in a distant band can pull a mark far out, and the centre too.", "Densities of states are of both spins, and are converged to about 5%, except beside narrow peaks and in dips. Those at the Fermi level are averaged over about 0.1 eV, so beside a steep edge they take in its tail.", "The rest of the states lies in shells that aren't named, such as most elements' outer s, or in no orbital, as between the atoms. Most metals' empty p shells aren't projected on, so their neighbours' counts and shares take in part of that weight."], "structure": {"cell": {"a": 9.617, "c": 4.886}, "sites": [["Mo", "4c", 0, 0.5, 0], ["Mo", "16k", 0.0764, 0.2223, 0.2524], ["Si", "2a", 0, 0, 0], ["Si", "8j", 0.1671, 0.6671, 0.25], ["P", "2b", 0, 0, 0.5]], "relaxed_in": "r²SCAN", "starting_structure": "a calculated one from the Materials Project"}, "values": {"filled_shells": {"Mo 4d": {"electrons_per_atom": 5.4, "centre_eV": -3.15, "lower_mark_eV": -6.5, "upper_mark_eV": -0.7}, "Si 3p": {"electrons_per_atom": 2.7, "centre_eV": -4.51, "lower_mark_eV": -7.0, "upper_mark_eV": -2.1}, "P 3p": {"electrons_per_atom": 3.4, "centre_eV": -6.12, "lower_mark_eV": -9.2, "upper_mark_eV": -3.1}}, "states_at_the_fermi_level_per_eV_per_atom": 0.64, "mean_states_per_eV_per_atom_in_ranges_from_the_fermi_level": {"−1.5 to 0 eV": 0.52, "−0.3 to 0 eV": 0.47, "0 to 0.3 eV": 0.87, "0 to 1.5 eV": 0.7}, "shares_at_the_fermi_level_percent": {"Mo 4d": 89, "Si 3p": 4, "P 3p": 1, "the rest": 6}, "states_at_the_fermi_level_per_eV_per_atom_of_its_element": {"Mo 4d": 0.91, "Si 3p": 0.086, "P 3p": 0.093}}, "ground_state": {"method": "r²SCAN", "program": "our DFT code", "energy_above_hull_meV_per_atom": 44, "magnetic_order": "none"}, "notes_on_the_results": {"notes": ["Within 1.5 eV of the Fermi level the density of states, per eV and atom and averaged over about 0.1 eV, is highest (0.94) at +0.25 eV. It stays above half of that from −0.13 to +1.18 eV. Within 1.5 eV of the Fermi level it is lowest (0.40) at +1.35 eV."]}, "run_times": {"this_property": ["Our DFT code, r²SCAN single point with density of states (16 atoms, 8×8×8 k-mesh, 15×15×15 k-mesh for the density of states): 79 s on 16 vCPUs (AMD EPYC)."]}}